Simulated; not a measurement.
{"subject": "Segregation of O as an interstitial to the Σ9 (221)[1-10] symmetric tilt boundary of CoSi2 (fluorite)", "series": ["Guests as interstitials at the Σ9 (221)[1-10] symmetric tilt boundary of CoSi2 (fluorite), in which the guest changes", "O as an interstitial at the grain boundaries of CoSi2 (fluorite), in which the boundary changes"], "method": "Plane-wave PAW r²SCAN, at a cutoff of 540 eV, with no spin–orbit coupling, zero-point energy or entropy. The periodic cell has 252 sites and one guest for every 1.27 nm² of the boundary, 11.3 Å from its images. Its size is fixed, and its second boundary, whose atoms are held, is 12.5 Å away. The learned potential PET-MAD proposed forms at the boundary from 63 starts. r²SCAN relaxed 6 of those forms, mostly the likeliest to be lowest. The perfect crystal, in a cell of 96 sites, was searched likewise. The potential also started the guest on the host's sites, with that atom pushed into a hole or onto the face, and in further holes. Forms that DFT found lower from those are included. Throughout, the perfect crystal included, the guest is an added atom. It may prefer another sort of site, which isn't compared here. A guest beside a vacancy wasn't tried, and a large one may lie lower there. Relaxations ran to 0.015 eV/Å, looser than the program's default, on 4 k-points with a Gaussian smearing of 0.25 eV. Each energy is a single point on 20 k-points, at a smearing of 0.15 eV, with a search for lower electronic states, extrapolated to no smearing. In those the program solves a few k-points and interpolates to the rest, which isn't its default, and the search's trials take a coarser mesh. The other cells' meshes are about as dense. The other methods are such single points on r²SCAN's lowest structures, scaled to their own volume of CoSi2: PBEsol (510 eV, lengths × 0.9993) and RPBE (510 eV, lengths × 1.0144). Neighbours are an element's atoms up to 1.25 times as far as its nearest. A segregation energy is a form's energy less that of the guest's lowest form in the perfect crystal, so a negative one means that the boundary binds it. Whether the guest would dissolve or precipitate isn't tested.", "known_errors": "In our tests on 6 cases in conducting compounds, twice the area moved the lowest segregation energy by 0.03 eV on average (3% of the mean size, and at most 0.05 eV), and the change in the work of separation by 0.02 eV on average (2% of the mean size, and at most 0.03 eV). Harder searches on other potentials found a form over 0.05 eV lower, in the bulk or at the boundary, in 1 of 20 random cases, and on the faces in 1 of 20. The wider cells were of NiAl, RuAl and TiN, the searches were in those, ZrN and TaN, and neither had a silicide or an antisite. An added guest in a conducting compound has many forms. ", "lab_check": "Too few measurements could be compared to pass or fail our segregation energies in conducting compounds. Against the only one, a loosely measured free energy in NiAl, r²SCAN bound the guest too strongly, by 438% of the measured size.", "clean_boundary": {"method": "r²SCAN", "crystal": "fluorite", "sigma": 9, "disorientation_deg": 38.94, "energy_J_m2": 0.974, "excess_volume_A": 0.09, "work_of_separation_J_m2": 2.75, "roomiest_hole_radius_A": 2.41, "roomiest_hole_radius_in_the_bulk_A": 2.3, "repeat_in_coincidence_cells": 1, "found_by": "A search of 718 trials on interatomic potentials, ranked by the learned PET-MAD, varied the grains' slide, the boundary's number of atoms and its repeat, at the crystal's composition. r²SCAN relaxed the lowest candidates, and this is the lowest of those that ended soundly, or the simplest that ties with it. Another form lies within 3% of its energy."}, "in_the_perfect_crystal": [{"form": "interstitial", "r²SCAN": {"nearest_site_of_the_clean_cell_A": 1.33, "guest_to_neighbours_A": {"Si": [1.65, 1.65], "Co": [1.98, 1.98]}, "guest_Voronoi_volume_A3": 10.4, "largest_move_of_the_host_A": 0.32, "guest_Bader_charge_e": -1.7}}], "at_the_boundary": [{"form": "interstitial, 0.7 Å from the plane", "such_places_per_nm2": 4.72, "r²SCAN": {"nearest_site_of_the_clean_cell_A": 1.43, "guest_to_neighbours_A": {"Si": [1.72, 1.74, 1.8]}, "guest_Voronoi_volume_A3": 13.4, "largest_move_of_the_host_A": 0.68, "guest_Bader_charge_e": -1.79, "segregation_energy_eV": -1.18}}, {"form": "interstitial, 1.4 Å from the plane", "such_places_per_nm2": 4.72, "r²SCAN": {"nearest_site_of_the_clean_cell_A": 1.25, "guest_to_neighbours_A": {"Si": [1.63, 1.65], "Co": [1.93]}, "guest_Voronoi_volume_A3": 13.0, "largest_move_of_the_host_A": 0.48, "guest_Bader_charge_e": -1.66, "segregation_energy_eV": -0.77}}, {"form": "interstitial, 0.9 Å from the plane", "such_places_per_nm2": 9.44, "r²SCAN": {"nearest_site_of_the_clean_cell_A": 1.45, "guest_to_neighbours_A": {"Si": [1.66, 1.69], "Co": [2.02]}, "guest_Voronoi_volume_A3": 12.2, "largest_move_of_the_host_A": 0.47, "guest_Bader_charge_e": -1.65, "segregation_energy_eV": -0.67}}, {"form": "interstitial, on the plane", "such_places_per_nm2": 9.44, "r²SCAN": {"nearest_site_of_the_clean_cell_A": 1.32, "guest_to_neighbours_A": {"Si": [1.68, 1.74], "Co": [2.03, 2.1]}, "guest_Voronoi_volume_A3": 11.7, "largest_move_of_the_host_A": 0.44, "guest_Bader_charge_e": -1.58, "segregation_energy_eV": -0.65}}, {"form": "interstitial, 3.2 Å from the plane", "such_places_per_nm2": 9.44, "r²SCAN": {"nearest_site_of_the_clean_cell_A": 1.4, "guest_to_neighbours_A": {"Si": [1.68, 1.71], "Co": [1.9]}, "guest_Voronoi_volume_A3": 10.8, "largest_move_of_the_host_A": 0.47, "guest_Bader_charge_e": -1.63, "segregation_energy_eV": -0.03}}, {"form": "interstitial, 1.8 Å from the plane", "such_places_per_nm2": 9.44, "r²SCAN": {"nearest_site_of_the_clean_cell_A": 1.32, "guest_to_neighbours_A": {"Si": [1.66, 1.7], "Co": [1.9]}, "guest_Voronoi_volume_A3": 11.9, "largest_move_of_the_host_A": 0.74, "guest_Bader_charge_e": -1.66, "segregation_energy_eV": -0.03}}], "lowest_form": {"segregation_energy_eV": {"r²SCAN": -1.18, "PBEsol": -1.23, "RPBE": -1.25}, "agreement": "The methods agree on the sign. In r²SCAN, PBEsol and RPBE the boundary binds the guest. They span 0.07 eV, or 6% of the largest."}, "cohesion": {"method": "The cell is parted at the weakest cut that was found for the clean boundary (others may be as weak) by 13 Å of vacuum, with a dipole correction, and relaxed. The change in the work of separation is the guest's energy on the faces less that in its lowest form at the boundary (Rice and Wang's measure), so a positive one strengthens it and a negative one embrittles it. This is ideal brittle parting, with no plasticity, and it matters only as far as the guest gathers there. r²SCAN relaxed 4 of the potential's forms on the faces.", "lab_check": "Too few measurements could be compared to pass or fail our changes to cohesion in conducting compounds. r²SCAN had the right sign for 0 of 2 guests that mechanical tests find to strengthen NiAl's boundaries, or for 2 of 2 with the guest left where the cut finds it. No other compound was checked.", "with_the_guest_in_its_lowest_form_on_or_just_under_either_face": {"form": "added, in the outermost plane of a face that ends in Co and Si, with an atom of Co pushed out of its site", "r²SCAN": {"site_without_the_guest": {"neighbours": "6 Si at a mean 2.29 Å"}, "guest_to_the_pushed_atom_A": 3.87, "guest_off_that_site_A": 1.53, "guest_to_neighbours_A": {"Si": [1.69, 1.7]}, "largest_move_of_the_host_but_for_the_pushed_atom_A": 0.79, "guest_Bader_charge_e": -1.66, "change_in_work_function_eV": -0.04, "segregation_energy_eV": -2.83}, "change_in_work_of_separation_eV_per_guest": {"r²SCAN": -1.66, "PBEsol": -1.62, "RPBE": -1.48}, "at_this_coverage": {"r²SCAN": {"J_m2": -0.21, "percent_of_the_clean_work": -7.6}}, "agreement": "The methods agree on the sign. In r²SCAN, PBEsol and RPBE it lowers the work of separation of the boundary. They span 0.18 eV, or 11% of the largest."}, "with_the_guest_left_where_that_cut_finds_it": {"form": "added, 0.2 Å beneath the outermost plane of a face that ends in Co and Si", "r²SCAN": {"guest_to_neighbours_A": {"Si": [1.68, 1.69]}, "largest_move_of_the_host_A": 0.08, "guest_Bader_charge_e": -1.65, "change_in_work_function_eV": 0.08, "segregation_energy_eV": -2.57}, "change_in_work_of_separation_eV_per_guest": {"r²SCAN": -1.39, "PBEsol": -1.38, "RPBE": -1.39}, "at_this_coverage": {"r²SCAN": {"J_m2": -0.18, "percent_of_the_clean_work": -6.4}}, "agreement": "The methods agree on the sign. In r²SCAN, PBEsol and RPBE it lowers the work of this parting, which isn't the easiest. They span 0.01 eV, or 1% of the largest."}}, "structure": {"about": "The lowest form at the boundary, relaxed in r²SCAN, in Å, from the guest outwards. The boundary is normal to z.", "cell": [[11.276, 0.0, 0.0], [0.0, 11.276, 0.0], [0.0, 0.0, 24.979]], "atoms": "O 0.00 0.00 0.00; Si 0.00 0.79 -1.52; Si 0.00 1.16 1.30; Si 0.00 -1.76 -0.35; Co 0.01 -0.59 2.76; Co 0.00 -1.20 -2.60; Si -1.80 -1.70 1.92; Si 1.82 -1.71 1.92; Co -1.90 2.01 -1.56; Co 1.90 2.01 -1.56; Co -1.85 2.45 1.32; Co 1.86 2.45 1.31; Si 1.93 0.66 2.71; Si -1.92 0.66 2.71; Si 1.90 0.07 -2.91; Si -1.90 0.07 -2.91; Co -1.83 -2.97 0.15; Co 1.84 -2.97 0.14; Si 1.86 -2.41 -2.04; Si -1.86 -2.41 -2.04; Si 0.00 3.28 -2.00; Si 3.73 0.73 -1.30; Si -3.74 0.73 -1.30; Si -3.76 1.30 0.97; Si 0.00 3.80 1.52; Si 3.77 1.30 0.97; Si -3.76 -1.68 -0.06; Si 3.76 -1.68 -0.06; Si 0.00 -4.21 0.50; Si -1.87 3.92 -0.32; Si 1.87 3.92 -0.33; Co -3.74 -0.59 2.15; Co 3.75 -0.59 2.15; Si 0.00 -2.69 3.47; Co -3.76 -1.18 -2.37; Co 3.76 -1.19 -2.37; Si -0.01 0.22 4.72; Si -0.01 -0.55 -4.77; Si 0.00 -3.11 -3.83; Si 1.88 2.60 -3.77; Si -1.89 2.59 -3.77; Si 1.89 3.13 3.47; Si -1.89 3.13 3.47; Co -1.89 -3.82 2.77; Co 1.89 -3.82 2.78; Co 0.00 5.11 -0.57; Si -1.87 -4.91 -1.11; Si 1.88 -4.91 -1.11; Si 3.78 3.27 -2.00; Si -3.78 3.27 -2.00; Co 1.91 1.31 4.89; Co -1.92 1.31 4.89; Co 1.89 0.70 -5.09; Co -1.90 0.70 -5.09; Si -3.74 3.80 1.55; Si 3.75 3.80 1.55; Si -3.71 -4.18 0.50; Si 3.72 -4.18 0.50; Si -3.75 -2.49 3.45; Si 3.75 -2.49 3.45; Co 0.00 3.85 -4.18; Si 0.00 -5.10 2.65; Co 1.88 -4.33 -3.32; Co -1.88 -4.33 -3.32; Si 3.77 0.04 4.40; Si -3.77 0.04 4.40; Co 0.00 4.36 3.83; Si -0.01 1.96 -5.50; Co 0.00 -1.87 5.55; Si 0.00 2.60 5.29; Si 3.76 -0.58 -4.64; Si -3.77 -0.58 -4.64; Si 3.76 -3.06 -3.76; Co 5.64 1.97 -1.41; Si -3.76 -3.06 -3.76; Si -5.63 -1.72 1.85; Si 0.00 -5.55 -2.85; Si -5.63 0.65 2.64; Co -5.63 2.49 1.31; Si 5.64 0.08 -2.84; Si -1.90 -3.15 5.13; Si 1.90 -3.15 5.13; Co -3.75 5.12 -0.56; Co 3.75 5.12 -0.56; Co -5.64 -3.04 0.14; Si -5.64 -2.43 -2.00; Si 1.91 -0.62 6.16; Si -1.92 -0.62 6.16; Co -0.01 -2.46 -6.04; Si 1.88 -1.18 -6.42; Si -1.90 -1.18 -6.42; Co 3.77 3.85 -4.17; Co -3.78 3.85 -4.18; Si -3.78 -5.06 2.68; Si 3.78 -5.06 2.68; Si -5.64 3.96 -0.31; Si 1.88 -3.70 -5.53; Si -1.89 -3.70 -5.53; Co 3.76 4.37 3.83; Co -3.76 4.37 3.83; Si 3.77 1.96 -5.49; Si -3.78 1.96 -5.50; Si 3.79 2.55 5.26; Si -3.79 2.56 5.26; Co 3.76 -1.89 5.62; Co -3.76 -1.89 5.62; Si 1.88 5.09 -4.67; Si -1.89 5.09 -4.67; Si 5.64 2.58 -3.70; Si 3.76 -5.55 -2.85; Si -3.76 -5.55 -2.85; Si -5.64 3.13 3.46; Si 1.88 5.64 4.29; Si -1.88 5.64 4.29; Co -5.64 -3.77 2.83; Co 3.75 -2.44 -5.99; Co -3.77 -2.44 -5.99; Co 5.64 1.28 4.83; Si 1.88 1.94 7.06; Si -1.89 1.95 7.06; Si -5.64 -4.93 -1.11; Co 5.63 0.69 -5.03; Si 1.87 1.31 -7.30; Si -1.90 1.31 -7.30; Si -0.01 4.47 -6.40; Co 5.64 -4.32 -3.31; Si -0.01 -3.72 6.95; Si 0.00 5.03 6.08; Si -0.01 -1.21 7.82; Co -0.01 2.57 -7.69; Co -0.01 3.19 7.49; Si 5.64 -3.14 5.14; Si 5.63 -0.62 6.13; Co 1.87 -4.99 6.48; Co -1.88 -4.99 6.48; Si -0.01 -1.83 -8.21; Si -0.01 -4.32 -7.37; Co 1.87 0.05 8.35; Co -1.88 0.05 8.35; Si 5.63 -1.17 -6.40; Si 3.75 4.47 -6.39; Si -3.77 4.47 -6.39; Si 5.63 -3.69 -5.52; Si 3.75 5.02 6.08; Si -3.76 5.02 6.08; Si 3.76 -3.75 6.96; Si -3.77 -3.75 6.96; Si 3.76 -1.21 7.84; Si -3.77 -1.21 7.84; Co 1.87 -0.57 -8.66; Co -1.89 -0.57 -8.66; Si 5.63 5.10 -4.67; Si -0.01 1.30 8.83; Co 3.75 2.57 -7.69; Co -3.78 2.57 -7.69; Co 3.76 3.18 7.48; Co -3.77 3.18 7.48; Si -0.01 0.68 -9.02; Co 1.87 -5.56 -6.89; Co -1.89 -5.56 -6.89; Si 5.64 -5.63 4.30; Si 1.87 3.80 -8.15; Si 3.75 -1.83 -8.18; Si -1.89 3.80 -8.15; Si -3.77 -1.83 -8.18; Si 5.63 1.92 7.02; Si 1.88 4.45 7.88; Si -1.89 4.45 7.88; Si 5.63 1.30 -7.26; Si 3.75 -4.31 -7.35; Si -3.77 -4.31 -7.35; Co -0.01 -3.08 9.13; Si 3.75 1.30 8.82; Si -3.77 1.30 8.82; Si 3.75 0.68 -9.01; Si -3.77 0.68 -9.01; Si 1.87 -4.35 8.71; Si -1.89 -4.35 8.71; Co 5.63 -5.00 6.49; Si 1.87 -1.86 9.62; Si -1.89 -1.86 9.62; Co 5.63 0.05 8.34; Si 1.87 -2.44 -9.77; Si -1.89 -2.44 -9.77; Co 5.63 -0.57 -8.65; Co -0.01 -3.70 -9.68; Co 3.75 -3.09 9.15; Co -3.77 -3.09 9.15; Si -0.01 3.15 -9.88; Si -0.01 3.81 9.66; Co 5.63 -5.55 -6.88; Si 1.87 -4.99 -9.05; Si -1.89 -4.99 -9.05; Si 5.63 3.81 -8.15; Si 5.63 4.45 7.88; Si 1.87 0.64 10.51; Si -1.89 0.64 10.51; Co 3.75 -3.70 -9.66; Co -3.77 -3.70 -9.66; Si 3.75 3.15 -9.88; Si 3.75 3.80 9.66; Si -3.77 3.15 -9.88; Si -3.77 3.80 9.66; Si 1.87 -0.05 -10.94; Si -1.89 -0.05 -10.94; Co -0.01 1.28 -11.16; Si 5.63 -4.36 8.72; Si 5.63 -1.86 9.61; Co -0.01 1.94 11.13; Co 1.87 4.39 -10.41; Co -1.89 4.39 -10.41; Co 1.87 5.07 10.12; Co -1.89 5.07 10.12; Si 5.63 -2.44 -9.77; Si -0.01 -4.96 10.47; Si -0.01 -2.49 11.34; Si 5.63 -4.99 -9.05; Si 1.87 3.20 11.23; Si -1.89 3.20 11.23; Co 3.75 1.28 -11.16; Co -3.77 1.28 -11.16; Co 3.75 1.93 11.12; Co -3.77 1.93 11.12; Si 1.87 2.45 -11.52; Si -1.89 2.45 -11.52; Si 5.63 0.63 10.51; Si -0.01 5.54 -10.69; Co 1.87 -1.25 11.87; Co -1.89 -1.25 11.87; Si -0.01 -0.10 12.14; Si 3.75 -4.97 10.48; Si -3.77 -4.97 10.48; Si 3.75 -2.49 11.34; Si -3.77 -2.49 11.34; Si 5.63 -0.05 -10.94; Si 1.87 -3.18 -12.00; Si -1.89 -3.18 -12.00; Si 3.75 5.54 -10.69; Si -3.77 5.54 -10.69; Co 5.63 4.39 -10.41; Co 5.63 5.07 10.12; Si 3.75 -0.10 12.14; Si -3.77 -0.10 12.14; Si 5.63 3.20 11.23; Si 5.63 2.45 -11.52; Co -0.01 -4.36 -12.36; Co 5.63 -1.25 11.87; Co 3.75 -4.36 -12.36; Si 5.63 -3.18 -12.00; Co -3.77 -4.36 -12.36; Si 1.87 5.59 12.40; Si -1.89 5.59 12.40; Si 5.63 5.59 12.40"}, "run_times": ["relaxations with the learned potential PET-MAD, which propose the guest's sites, 4 runs (96 to 252 atoms): 169 to 1,439 s each on 16 vCPUs (AMD EPYC).", "r²SCAN relaxation, 3 runs (96 to 97 atoms): 111 to 229 s each on 8 vCPUs (AMD EPYC).", "r²SCAN single point, with a search for lower electronic states, in the DFT code, 2 runs (96 to 97 atoms): 536 to 578 s each on 8 vCPUs (AMD EPYC).", "PBEsol stresses of the perfect crystal, for its lattice, in the DFT code (3 atoms): 6 s on 16 vCPUs (AMD EPYC).", "PBEsol single point, with a search for lower electronic states, in the DFT code, 2 runs (96 to 97 atoms): 272 to 289 s each on 8 vCPUs (AMD EPYC).", "RPBE stresses of the perfect crystal, for its lattice, in the DFT code (3 atoms): 6 s on 16 vCPUs (AMD EPYC).", "RPBE single point, with a search for lower electronic states, in the DFT code, 2 runs (96 to 97 atoms): 237 to 294 s each on 8 vCPUs (AMD EPYC).", "r²SCAN relaxation, 15 runs (252 to 253 atoms): 336 to 856 s each on 16 vCPUs (AMD EPYC, Intel Xeon).", "r²SCAN single point, with a search for lower electronic states, in the DFT code (252 atoms): 1,095 s on 32 vCPUs (AMD EPYC).", "r²SCAN single point, with a search for lower electronic states, in the DFT code, 8 runs (252 to 253 atoms): 64 to 125 s each on one H200.", "PBEsol single point, with a search for lower electronic states, in the DFT code, 4 runs (252 to 253 atoms): 39 to 67 s each on one H200.", "RPBE single point, with a search for lower electronic states, in the DFT code, 4 runs (252 to 253 atoms): 48 to 69 s each on one H200.", "r²SCAN relaxation (252 atoms): 23 s on one H200.", "r²SCAN relaxation, 3 runs (252 to 253 atoms): 26 to 36 s each on one H100.", "r²SCAN single point, with a search for lower electronic states, in the DFT code (253 atoms): 155 s on one H100.", "PBEsol single point, with a search for lower electronic states, in the DFT code (253 atoms): 70 s on one H100.", "RPBE single point, with a search for lower electronic states, in the DFT code (253 atoms): 72 s on one H100."]}